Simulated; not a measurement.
{"formula": "Rb3CoCl5", "space_group": "I4/mcm", "property": "magnetic ground state among collinear orders", "method": {"name": "r²SCAN+U+rVV10 (U = 2.3 eV on Co)", "program": "dft", "known_error": "On oxides and halides with a U in our tests, it told rightly whether a magnet has a net moment or is an antiferromagnet in 158 of 184, missed measured ordered moments by 0.3 μB on average, and gave an order to 10 of 11 that really have none. Its competing phases and elements may have used any of our builds. Put on one zero, their energies agreed within 0.13 meV per atom in nine of ten, but about one magnetic run in fifty ended in another state."}, "notes": ["The moments are spins alone, and a site's is that within a sphere whose radius is about 0.4 of its atom's shortest bond.", "A label such as Cl2 counts that element's sites, in the structure's order.", "In our tests on five chlorides and bromides, the gap in r²SCAN with a U was up to 1.5 eV too narrow."], "caution": "Some of these results are doubtful; see the notes after them.", "values": {"magnetic_order": "antiferromagnetic", "kind_of_order_is_decided_in_this_method": false, "net_moment_μB_per_formula_unit": 0.0, "site_moments_μB": {"Co": [2.57, -2.57], "Cl2": [0.05, -0.05]}, "list_of_orders": [{"order": "the ground state's order (spins opposed in all of the Co–Co pairs at 6.10 Å and all at 7.08 Å)", "energy_meV_per_magnetic_atom": -0.2}, {"order": "spins opposed in half of the Co–Co pairs at 6.10 Å and all at 7.08 Å", "energy_meV_per_magnetic_atom": -0.1}, {"order": "spins opposed in none of the Co–Co pairs at 6.10 Å and all at 7.08 Å", "energy_meV_per_magnetic_atom": -0.1}, {"order": "spins opposed in half of the Co–Co pairs at 6.10 Å and half at 7.08 Å", "energy_meV_per_magnetic_atom": -0.1}, {"order": "parallel spins", "energy_meV_per_magnetic_atom": 0}]}, "structure": {"cell": {"a": 8.633, "c": 14.162}, "sites": [["Rb", "4a", 0, 0, 0.25], ["Rb", "8h", 0.1586, 0.6586, 0], ["Co", "4b", 0, 0.5, 0.25], ["Cl", "4c", 0, 0, 0], ["Cl", "16l", 0.1472, 0.6472, 0.3472]], "relaxed_in": "r²SCAN+U+rVV10 (U = 2.3 eV on Co)", "starting_structure": "a calculated one from the Materials Project"}, "ground_state": {"method": "r²SCAN+U+rVV10", "program": "dft", "energy_above_hull_meV_per_atom": 0}, "notes_on_the_results": {"notes": ["By their coarse meshes of k-points, the list's energies can be several meV off.", "The lowest orders that were compared lie within 1 meV per magnetic atom of each other, so in this method the crystal would order only below about 10 K, if at all, unless other pairs of spins couple more strongly.", "The magnetic order is undecided, since the lowest states are too close to rank with confidence. One of them has a net moment of 3.0 μB per formula unit, and the values are for another. Spins are opposed in all of the Co–Co pairs at 6.10 Å and in all at 7.08 Å. The spins form alternating (101) layers, 3.7 Å apart. With its spins parallel, the net moment is 3.00 μB per formula unit, which counts the spin outside the spheres too.", "This is the lowest state found from eight collinear starts. The list's distances and energies, per Co, are from rougher runs with fewer k-points, on the structure relaxed from parallel spins. With the full k-points, and relaxed only where that promised a gain, this state lies 0.2 meV per Co below parallel spins. Relaxing this order promised next to no gain, so its structure is the one to which the parallel start relaxed. The gap depends on the order: in r²SCAN+U+rVV10 and on the same k-points, another state, with a net moment of 3.0 μB per formula unit, has a gap that is 0.11 eV narrower. The list leaves out further states, from 0.0 up.", "The electrons with a U may settle in several states, and this is the lowest that a search found in this cell."]}}